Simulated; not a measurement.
{"formula": "Ca4AsPO", "space_group": "I4mm", "property": "refractive index and optical absorption", "method": {"name": "r²SCAN by independent particles, moved to HSE06's gap, without excitons, local fields, phonons or spin–orbit coupling", "program": "dft", "known_error": "In our tests on 54 crystals with direct gaps over 1.2 eV, it missed the refractive index measured below the gap by 3% on average, while Abbe numbers were about a quarter too high, and absorption near the edge was often only half the measured."}, "notes": ["The onsets share the error of HSE06's gap. In our tests on 150 semiconductors to which it gave 1 to 4 eV, HSE06 missed the measured gap by 0.3 eV on average, and was up to about 1 eV too narrow in ionic ones.", "Coordinates of k are in the reciprocal axes of the conventional cell.", "The remaining notes are on the crystal's structure and ground state.", "The gap in r²SCAN is typically 20 to 30% too narrow, by our tests."], "values": {"refractive_index_at_long_wavelengths": 2.56, "electronic_permittivity": 6.53, "refractive_index_at_589_nm": 2.89, "refractive_index_at_589_nm_by_polarisation": {"across c": 2.96, "along c": 2.74}, "birefringence_at_long_wavelengths": 0.077, "birefringence_at_589_nm": 0.22, "abbe_number": null, "onset_of_direct_absorption_at_1_per_μm_eV": 2.25, "onset_above_band_gap_eV": 0.22, "onset_of_direct_absorption_at_10_per_μm_eV": 3.02, "direct_absorption_at_589_nm_per_μm": 0, "efficiency_of_an_ideal_solar_cell_0.5_μm_thick_by_direct_absorption_percent": 15.1}, "structure": {"cell": {"a": 4.508, "c": 15.245}, "sites": [["Ca", "2a", 0, 0, 0], ["Ca", "2a", 0, 0, 0.3455], ["Ca", "4b", 0, 0.5, 0.1679], ["As", "2a", 0, 0, 0.8071], ["P", "2a", 0, 0, 0.5342], ["O", "2a", 0, 0, 0.164]], "relaxed_in": "r²SCAN", "starting_structure": "a calculated one from the Alexandria database"}, "ground_state": {"method": "r²SCAN", "program": "dft", "energy_above_hull_meV_per_atom": 1, "magnetic_order": "none"}, "notes_on_the_results": {"notes": ["Every transition is moved up by 0.41 eV, which makes the least direct gap 2.25 eV, as in HSE06. The band gap in HSE06 is 2.03 eV, and without phonons nothing is absorbed between the two.", "The transition across r²SCAN's least direct gap, at the zone-boundary point k = (0, 0, 1), is allowed: its Kane energy 2|p|²/m is 4.11 eV, as a mean over polarisations (6.2 across c and 0.00 along c). That is summed over the 2 transitions within about 0.03 eV of the lowest.", "Some polarisation reaches 1 per μm at 2.25 eV, and at 2.76 eV all of them do, a spread of 0.51 eV. By axis, it is first reached at 2.25 eV across c and 2.76 eV along c.", "Up to 9 eV, the mean ε₂, smoothed, has peaks of 11 at 4.1 eV and 9.6 at 5.4 eV.", "The mean index rises by 0.2438 from 656 to 486 nm, for an Abbe number of 7.8, which doesn't count, since the crystal absorbs at or near those wavelengths.", "Sunlight (AM1.5G) offers 14.0 mA/cm² above the band gap of 2.03 eV, of which a film 500 nm thick on a mirror, with no reflection at its front, absorbs 9.6 by direct transitions. With only the radiative loss of a perfect absorber with that gap, a film's efficiency would be 15.1%."]}, "run_times": {"this_property": ["HSE06 single point with band energies (7 atoms, 75 k-points, bands at 1 k-point): 24 s on 16 vCPUs (AMD EPYC).", "r²SCAN single point with independent-particle optics, 2 runs (7 atoms, 100 k-points): 12 s (1 k-point for the optics, 33 empty bands) and 2.0 min (50 empty bands) on 4 vCPUs (AMD EPYC).", "Together these used 15 vCPU-minutes."]}}